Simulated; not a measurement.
{"formula": "CsAsIF3", "space_group": "C2/m", "property": "refractive index and optical absorption", "method": {"name": "r²SCAN by independent particles, moved to HSE06's gap, without excitons, local fields, phonons or spin–orbit coupling", "program": "dft", "known_error": "In our tests on 54 crystals with direct gaps over 1.2 eV, it missed the refractive index measured below the gap by 3% on average, while Abbe numbers were about a quarter too high, and absorption near the edge was often only half the measured."}, "notes": ["Local fields, which are strong in a molecule or a molecular ion, would lower the index most along its bonds, and can halve the birefringence. If p, d or f levels of I form a band edge, spin–orbit coupling mixes them, which can brighten a weak or forbidden transition, though not one that parity forbids, and can shrink the spread between polarisations.", "The onsets rest on HSE06's gap, which is too narrow in such halides, and leave out excitons, which lower a real edge and so take back part of that error. In our tests on five, that gap lay from 1.5 eV under the measured edge of absorption to 0.3 above it.", "Coordinates of k are in the reciprocal axes of the conventional cell.", "The remaining notes are on the crystal's structure and ground state.", "The gap of a halide in r²SCAN is typically 25 to 35% too narrow, by our tests.", "With spin–orbit coupling a gap in r²SCAN is usually too narrow, so it needn't be nearer the real one than the gap without."], "caution": "Some of these results are doubtful; see the notes after them.", "structure": {"cell": {"a": 15.815, "b": 5.339, "c": 9.008, "beta": 122.59}, "sites": [["Cs", "4i", 0.0776, 0, 0.3145], ["As", "4i", 0.3092, 0, 0.894], ["I", "4i", 0.3472, 0, 0.293], ["F", "4i", 0.3076, 0, 0.6932], ["F", "8j", 0.0974, 0.2654, 0.0198]], "relaxed_in": "r²SCAN", "starting_structure": "a guess, made by putting other elements into another crystal's structure, and relaxing or resizing it with learned potentials"}, "values": {"refractive_index_at_long_wavelengths": 1.78, "electronic_permittivity": 3.17, "refractive_index_at_589_nm": 1.83, "refractive_index_at_589_nm_by_polarisation": {"at 3° from a": 1.73, "along b": 1.88, "nearly perpendicular to the ab plane": 1.89}, "birefringence_at_long_wavelengths": 0.137, "birefringence_at_589_nm": 0.167, "abbe_number": 20, "onset_of_direct_absorption_at_1_per_μm_eV": 4.42, "onset_above_band_gap_eV": 0.23, "onset_of_direct_absorption_at_10_per_μm_eV": 4.92, "direct_absorption_at_589_nm_per_μm": 0, "efficiency_of_an_ideal_solar_cell_0.5_μm_thick_by_direct_absorption_percent": 0.0}, "ground_state": {"method": "r²SCAN", "program": "dft", "energy_above_hull_meV_per_atom": 0, "magnetic_order": "none"}, "notes_on_the_results": {"notes": ["Every transition is moved up by 0.61 eV, which makes the least direct gap 4.19 eV, as in HSE06. That is also its band gap.", "The transition across r²SCAN's least direct gap, at the zone-boundary point k = (0, 0, 0.5), is forbidden or nearly so: its Kane energy 2|p|²/m is under 0.01 eV. The first transition at that point whose mean Kane energy is 1 eV or more lies 0.71 eV higher.", "Some polarisation reaches 1 per μm at 4.38 eV, and at 4.66 eV all of them do, a spread of 0.28 eV. The first polarisation lies at 44° from c and the last at 12° from a, 89° apart.", "Up to 11 eV, the mean ε₂, smoothed by 0.1 eV, has peaks of 7.5 at 5.3 eV, 1.5 at 7.1 eV, 2.4 at 8.4 eV and 2.4 at 9.4 eV.", "Spin–orbit coupling, which is left out, narrows the least direct gap by 0.11 eV, and may move the onsets by as much.", "The remaining notes are on the crystal's structure and ground state.", "The crystal's relaxation moved far from the starting structure.", "The crystal's relaxation began in space group P-1 with 12 atoms in the primitive cell, and ended within 0.03 Å of the higher symmetry of space group C2/m."]}, "run_times": {"this_property": ["HSE06 single point with band energies (12 atoms, 18 k-points, bands at 6 k-points): 9 s on 16 vCPUs (AMD EPYC).", "r²SCAN single point with independent-particle optics (12 atoms, 64 k-points, 120 bands, k·p interpolation between the k-points): 2.1 min on 4 vCPUs (Intel Xeon).", "r²SCAN single point with independent-particle optics (12 atoms, 64 k-points, 1 k-point for the optics, 29 empty bands): 54 s on 4 vCPUs (Intel Xeon).", "Together these used 14 vCPU-minutes."]}}